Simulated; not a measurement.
{"formula": "MnNi2Cu", "space_group": "I-4m2", "property": "relaxed structure and formation energy", "method": {"name": "r²SCAN", "program": "dft", "known_error": "On magnetic metals in our tests, it missed measured formation enthalpies by 0.08 eV per atom and volumes by 2% on average. Its competing phases and elements may have used any of our builds. Put on one zero, their energies agreed within 0.13 meV per atom in nine of ten, but about one magnetic run in fifty ended in another state."}, "notes": ["A learned potential took the relaxation's first steps, and DFT finished it. No distortion of lower symmetry was looked for, except any that an order of spins or orbitals brings, so the crystal may be unstable against one.", "The hull is built from a list of measured and predicted phases of these elements, in the same method. Most of those were relaxed by a learned potential and then loosely by DFT, which in a few left the potential's cell as it was.", "In our tests the cohesive energies of 22 transition metals missed by 0.4 eV per atom on average, and a compound carries its elements' errors in proportion.", "The states at the Fermi level are averaged over about 0.1 eV.", "A label such as Ni1 counts that element's sites, in the structure's order.", "The formation energy is relative to antiferromagnetic δ-Mn (lower in r²SCAN than its usual form), ferromagnetic fcc Ni and fcc Cu.", "r²SCAN can give a metal moments that are too large, or that the real one lacks, and can choose the wrong order."], "values": {"formation_energy_eV_per_atom": -0.098, "energy_above_hull_meV_per_atom": 77, "cohesive_energy_eV_per_atom": 4.21, "band_gap_eV": 0.0, "states_at_fermi_level_per_eV_per_atom": 0.83, "unenhanced_sommerfeld_coefficient_mJ_per_K2_per_mol_of_atoms": 1.96, "density_g_per_cm3": 8.57, "volume_Å3_per_atom": 11.43, "magnetic_order": "ferrimagnetic", "kind_of_order_is_decided_in_this_method": true, "net_moment_μB_per_formula_unit": 0.27, "dimensions_of_bonding": 3, "is_polar": false, "nearest_neighbours_Å": {"Mn–Ni": 2.5, "Ni–Cu": 2.5}, "neighbours": {"Mn": "8 Ni (4 at 2.50 and 4 at 2.54 Å) and 4 Cu at 2.54 Å [cuboctahedron]", "Ni1": "4 Mn at 2.50 Å, 4 Ni at 2.54 Å and 4 Cu at 2.54 Å [cuboctahedron]", "Ni2": "4 Cu at 2.50 Å, 4 Mn at 2.54 Å and 4 Ni at 2.54 Å [cuboctahedron]", "Cu": "8 Ni (4 at 2.50 and 4 at 2.54 Å) and 4 Mn at 2.54 Å [cuboctahedron]"}, "shortest_distances_of_other_pairs_Å": {"Mn–Mn": 3.54, "Cu–Cu": 3.54}, "lowest_mixture_of_other_formulas": [{"formula": "MnNi3", "space_group": "Pm-3m", "share_of_atoms": 0.5, "formation_energy_eV_per_atom": -0.203, "structure_is_from": "the Materials Project"}, {"formula": "MnNi", "space_group": "Pm-3m", "share_of_atoms": 0.25, "formation_energy_eV_per_atom": -0.292, "structure_is_from": "the Materials Project"}, {"formula": "Cu", "share_of_atoms": 0.25}], "energy_above_that_mixture_meV_per_atom": 77}, "structure": {"cell": {"a": 3.537, "c": 7.307}, "sites": [["Mn", "2a", 0, 0, 0], ["Ni", "2b", 0, 0, 0.5], ["Ni", "2c", 0, 0.5, 0.25], ["Cu", "2d", 0, 0.5, 0.75]], "relaxed_in": "r²SCAN", "before_relaxation": {"source": "a calculated one from the Alexandria database", "space_group": "I-4m2", "cell": {"a": 3.558, "c": 7.35}, "sites": [["Mn", "2a", 0, 0, 0], ["Ni", "2b", 0, 0, 0.5], ["Ni", "2c", 0, 0.5, 0.25], ["Cu", "2d", 0, 0.5, 0.75]]}}, "notes_on_the_results": {"notes": ["Another structure of this formula, one from Alexandria in space group P4/mmm, lies 35 meV per atom below the crystal. That structure has a formation energy of −0.133 eV per atom and 11.4 Å³ per atom, and is listed with 4 atoms in its primitive cell. On its own mesh of k-points, that structure's gap is zero in r²SCAN."]}, "run_times": {"relaxation_and_ground_state": ["The learned potential PET-OMat, first guess at the structure, which DFT may not use (4 atoms): 9 s on 4 vCPUs (AMD EPYC).", "r²SCAN single point, 9 runs (spin-polarised): from 11 s (4 atoms, 200 k-points) to 77 s (8 atoms, 968 k-points) on 4 vCPUs (Intel Xeon), summing to 5.3 min.", "r²SCAN single point, 3 runs (spin-polarised, light settings): from 20 s to 31 s (both of those: 16 atoms, 256 k-points) on 16 vCPUs (Intel Xeon), summing to 72 s.", "r²SCAN relaxation (4 atoms, 864 k-points, spin-polarised, 6 steps): 34 s on 4 vCPUs (Intel Xeon).", "r²SCAN relaxation, 2 runs (spin-polarised): 13 s (8 atoms, 432 k-points, 7 steps) and 34 s (4 atoms, 4,800 k-points, 5 steps) on 16 vCPUs.", "r²SCAN single point with band energies (8 atoms, 968 k-points, bands at 234 k-points, spin-polarised): 40 s on 16 vCPUs (Intel Xeon).", "Together these used 67 vCPU-minutes."]}}